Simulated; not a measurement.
{"kind": "a ferroelectric domain wall's energy and its barrier to moving", "material": "HfO₂", "phase": "the polar orthorhombic phase (Pca2₁), with its long axis a, its polar and spacer layers of oxygen stacked along b, and its polar axis c. Its non-polar parent is taken as the cubic fluorite", "condition": "on its own relaxed lattice", "wall": "180° wall on (110), a twin that exchanges a and b, by the operation (b,a,−c)", "domains": "B is A under the operation (b,a,−c) about a cation's site of the cubic fluorite. The tetragonal pattern is the oxygen columns' alternating shift along a.", "route": "As the wall moves, each oxygen stays within its own tetrahedron of cations.", "method": "Plane-wave PAW DFT at 0 K, with no applied field and no zero-point energy, in our DFT code, whose builds are named with the runs below. The main method is r²SCAN+rVV10, on whose forces the structures were relaxed. The periodic cell has 180 sites and two walls, and is 54 Å long. Its first two vectors are the single domain's, and its third was free. The two domains were joined at a plane and relaxed, from 1 start. The learned potential PET-MAD then relaxed 15 shaken or shifted copies of one wall, and DFT tried 1 of the other forms that it found. The step is a climbing elastic band of 9 images, on which one wall moves by 3.62 Å to its next like place, everywhere at once. PET-MAD relaxed 6 starting paths, and DFT 2 of them, with steps that the potential proposed. For those starts and steps, a rough term for long-range electric fields was added to the potential. All that was done again in r²SCAN and PBEsol, each from its own relaxed crystal. The values in LDA and HSE06 are single points on the main method's structures, stretched to each one's own lattice, which tend to agree better than separate relaxations would. Our DFT code's energies are on a 4×3×1 k-mesh through Γ, where the relaxations had it shifted, at a cutoff of 540 eV (510 in HSE06). Its search for lower electronic states was on for each of those points, which were closed shells, without spin. A real wall moves far more easily, by small nuclei and with the help of heat.", "numerical_checks": "In a few early wurtzites and PbTiO₃, VASP's wall energies and barriers on the same structures lay within 3% of these. In 19 walls a search three times as wide changed no energy by over 0.1%, and lowered no barrier by over 3.4 mJ/m² (7%). In short cells of 17 wurtzites and PbTiO₃ the RPA's wall energies lay 3 to 14% over r²SCAN's, and its barriers within 9%. In AgI, CuI and CuBr its energies were 25 to 290% higher, and its barriers up to 41%. In nine fluorites its energies lay within 3%, but for the Pbca wall's, which were about 10 mJ/m² (35 to 71%) lower, and its barriers were up to 54% higher. In longer cells GaN's values moved by under 1%, and the energy and barrier of PbTiO₃'s 90° wall by 1.5 and 11%.", "series": ["Domain walls in HfO₂, on its own relaxed lattice, changing the wall", "The 180° wall on (110), a twin that exchanges a and b, by the operation (b,a,−c), moving so that each oxygen stays within its own tetrahedron of cations, in crystals of the fluorite family on their own lattices, changing the crystal"], "lab_check": "No measured wall energy, barrier or binding energy was found for HfO₂ or ZrO₂, so these values are unchecked. Of the first twelve 180° walls calculated in Hf₀.₅Zr₀.₅O₂, the main method's lowest is the one that is locally Pbca, which is the one that has been imaged (PMC8814215). That is a weak test, since earlier calculations agree. A preprint's line scans find more La at two of HfO₂'s walls than in the domains (arXiv:2603.15041), and our mark, set beforehand, was that La paired with a vacancy binds by over 0.05 eV at more than half of the walls. It does so at four of the six that were calculated, one of them by only 0.07 eV, and the other two give no binding, since the vacancy hops. That too is weak, as it tests only a sign, and our rule for telling a hop was settled after those runs.", "wall_energy_mJ_per_m2": {"r²SCAN+rVV10": 565.8, "r²SCAN": 536.4, "PBEsol": 520.8, "LDA": 563.0, "HSE06": 512.4}, "energy_of_the_higher_form_that_the_plain_join_relaxed_to_mJ_per_m2": {"r²SCAN+rVV10": 593.0, "LDA": 584.1, "HSE06": 544.4}, "barrier_to_one_step_mJ_per_m2": {"r²SCAN+rVV10": 112.3, "r²SCAN": 113.0, "PBEsol": 110.1, "LDA": 107.5, "HSE06": 103.9}, "agreement": "The methods agree on the sign of the wall's energy, and span 9% of the largest value. The methods agree on the sign of the barrier, and span 8% of the largest value.", "frame": "The wall lies in the xy plane, with the domain A above it and B below, and a step moves it upwards, so that B grows. From the non-polar parent, A's cations are shifted against its anions towards +x, and B's towards −x, and at a 90° wall both towards +z as well. A row is a line of atoms along x.", "in_r²SCAN+rVV10": {"single_domain": {"lattice_Å": {"a": 5.231, "b": 5.018, "c": 5.043}, "change_of_polarisation_as_the_wall_passes_by_Berry_phases_µC_per_cm2": 108.0}, "expansion_across_the_wall_pm": 6, "offset_of_A's_cation_lattice_from_B's_along_x_and_y_pm": [-17, -16], "rows_across_the_wall": {"columns": "element, height above the wall (Å), shift along x (Å) from the middle of its four cations in the cubic parent", "rows": ["O -7.4 0.002", "O -7.4 0.569", "O -5.6 0.002", "O -5.6 0.563", "O -3.7 0.018", "O -3.7 0.536", "O -1.9 0.014", "O -1.9 0.490", "O -0.1 -0.008", "O -0.1 0.470", "O 1.7 -0.550", "O 1.7 -0.010", "O 3.5 0.024", "O 3.5 -0.531", "O 5.3 -0.519", "O 5.3 -0.008", "O 7.1 0.003", "O 7.1 -0.568", "O 8.9 -0.567", "O 8.9 -0.004"]}, "bonds_and_charges": {"about": "An ion's neighbours are the counter-ions within 1.27 times the mean of its three shortest bonds.", "in_a_domain": {"Hf": {"ions_by_number_of_neighbours": {"7": 4}, "shortest_mean_longest_bond_Å": [2.028, 2.143, 2.227], "least_and_most_Bader_charge": [2.73, 2.73]}, "O": {"least_and_most_Bader_charge": [-1.37, -1.36]}}, "within_2.9_Å_of_the_wall": {"Hf": {"ions_by_number_of_neighbours": {"6": 1, "7": 4, "8": 1}, "shortest_mean_longest_bond_Å": [2.027, 2.146, 2.406], "least_and_most_Bader_charge": [2.72, 2.75]}, "O": {"least_and_most_Bader_charge": [-1.39, -1.33]}}, "the_same_at_the_top_of_the_step": {"Hf": {"ions_by_number_of_neighbours": {"6": 1, "7": 3, "8": 2}, "shortest_mean_longest_bond_Å": [1.985, 2.165, 2.492], "least_and_most_Bader_charge": [2.72, 2.76]}, "O": {"least_and_most_Bader_charge": [-1.39, -1.34]}}}, "step": {"wall's_area_in_the_cell_Å2": 36.6, "images'_energies_meV": [0, 8, 30, 88, 195, 256, 80, 169, 125, 29, 0], "share_of_the_step's_dipole_by_formal_charges": [0.0, 0.01, 0.03, 0.08, 0.15, 0.24, 0.55, 0.73, 0.9, 0.97, 1.0], "furthest_move": "O, by 1.35 Å", "field_that_would_tilt_every_image_below_the_start_to_first_order_MV_per_cm": 15.0}}, "in_r²SCAN": {"lattice_Å": {"a": 5.246, "b": 5.03, "c": 5.059}, "change_of_polarisation_as_the_wall_passes_by_Berry_phases_µC_per_cm2": 104.2}, "in_PBEsol": {"lattice_Å": {"a": 5.228, "b": 5.018, "c": 5.042}, "change_of_polarisation_as_the_wall_passes_by_Berry_phases_µC_per_cm2": 108.7}, "band_edges": {"about": "On the k-mesh, with the potentials lined up in the middles of the domains.", "r²SCAN+rVV10": {"gap_of_a_single_domain_eV": 4.994, "gap_of_the_cell_with_walls_eV": 4.617, "shifts_of_its_valence_and_conduction_edges_eV": [0.21, -0.17]}, "HSE06": {"gap_of_a_single_domain_eV": 6.129, "gap_of_the_cell_with_walls_eV": 5.761, "shifts_of_its_valence_and_conduction_edges_eV": [0.21, -0.16]}}, "structure_in_r²SCAN+rVV10": {"about": "The atoms within 5.5 Å of the plane where the domains were joined, in Å.", "cell": [[5.043, 0.0, 0.0], [0.0, 7.249, 0.0], [-0.257, 3.627, 54.385]], "atoms": ["Hf 0.080 1.604 -4.371", "Hf 0.065 -2.130 -4.492", "O 1.334 3.289 -4.634", "O 3.858 3.408 -4.764", "O 1.902 0.555 -4.719", "O 4.413 -0.330 -3.867", "Hf 2.595 3.470 -2.935", "Hf 2.598 -0.041 -2.769", "O 1.353 1.653 -2.525", "O 3.862 1.804 -2.662", "O 1.870 -1.817 -3.407", "O 4.387 -2.689 -2.579", "Hf 0.068 -2.132 -0.747", "Hf 0.042 1.335 -0.882", "O 1.343 -0.459 -0.910", "O 3.844 -0.366 -1.124", "O 1.815 3.986 -1.146", "O 4.342 3.190 -0.305", "Hf 2.565 -0.217 0.888", "Hf 2.607 3.459 0.742", "O 1.282 5.009 1.120", "O 3.815 5.299 0.957", "O 1.696 1.678 0.419", "O 4.274 0.940 0.944", "Hf -0.198 1.509 2.907", "Hf -0.058 5.336 2.767", "O 0.632 3.419 3.211", "O 3.156 2.680 2.542", "O 1.178 -0.141 2.509", "O 3.663 -0.209 2.911", "Hf 2.384 3.180 4.461", "Hf 2.371 -0.348 4.449", "O 1.125 1.335 4.660", "O 3.669 1.527 4.730", "O 0.623 5.770 4.697", "O 3.133 4.929 3.872"]}, "run_times": ["r²SCAN+rVV10 relaxation of the unit cell in our DFT code, with starts or steps proposed by the learned potential PET-MAD, and its Berry phases (12 atoms): 73 s on 8 vCPUs (AMD EPYC).", "r²SCAN+rVV10 relaxations and elastic bands of a clean wall in our DFT code, with starts or steps proposed by the learned potential PET-MAD and a rough term for long-range fields (180 atoms): 12,313 s on 16 vCPUs (AMD EPYC).", "r²SCAN+rVV10 single points in our DFT code, with a search for lower electronic states (180 atoms): 3,987 s on 16 vCPUs (Intel Xeon).", "LDA relaxation of the unit cell in our DFT code, with starts or steps proposed by the learned potential PET-MAD, and its Berry phases (12 atoms): 55 s on 8 vCPUs (AMD EPYC).", "LDA single points in our DFT code, with a search for lower electronic states (180 atoms): 879 s on 16 vCPUs (AMD EPYC).", "HSE06 relaxation of the unit cell in our DFT code, with starts or steps proposed by the learned potential PET-MAD (12 atoms): 63 s on 8 vCPUs (AMD EPYC).", "HSE06 single points in our DFT code, with a search for lower electronic states (180 atoms): 298 s on one H200.", "r²SCAN relaxation of the unit cell in our DFT code, with starts or steps proposed by the learned potential PET-MAD, and its Berry phases (12 atoms): 61 s on 8 vCPUs (AMD EPYC).", "r²SCAN relaxations and elastic bands of a clean wall in our DFT code, with starts or steps proposed by the learned potential PET-MAD and a rough term for long-range fields (180 atoms): 11,597 s on 16 vCPUs (AMD EPYC).", "r²SCAN single points in our DFT code, with a search for lower electronic states (180 atoms): 2,428 s on 16 vCPUs (AMD EPYC).", "PBEsol relaxation of the unit cell in our DFT code, with starts or steps proposed by the learned potential PET-MAD, and its Berry phases (12 atoms): 63 s on 8 vCPUs (AMD EPYC).", "PBEsol relaxations and elastic bands of a clean wall in our DFT code, with starts or steps proposed by the learned potential PET-MAD and a rough term for long-range fields (180 atoms): 10,751 s on 16 vCPUs (AMD EPYC).", "PBEsol single points in our DFT code, with a search for lower electronic states (180 atoms): 838 s on 16 vCPUs (AMD EPYC)."]}